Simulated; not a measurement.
{"formula": "TiV5Ga2", "space_group": "P-4m2", "property": "Bader charges", "method": {"name": "r²SCAN, with Bader's analysis of the density", "program": "our DFT code", "known_error": "In our tests on over 100 crystals, our DFT code's and VASP's mean charges of an element differed by 0.01 e in the median, and by about 0.3 e at most, in perchlorates, where our DFT code's match a calculation with all the electrons."}, "notes": ["Sites are numbered by element in the order of the structure's list, and are given only where an element's atoms differ by 0.05 e or more.", "A Bader charge is not an oxidation state: in a salt it's usually smaller, and in an alloy it also counts how the atoms share the space.", "Our own script averages the atoms' charges, and gives any maximum of the density on a bond between two like atoms of a non-metal or metalloid to those atoms.", "Electrons between the atoms, as in an electride, count as an atom's unless the density has a maximum there.", "The remaining notes are on the crystal's structure and ground state.", "r²SCAN can give a metal moments that are too large, or that the real one lacks, and can choose the wrong order."], "caution": "The crystal's structure or ground state is in some doubt; see the notes after the results.", "structure": {"cell": {"a": 4.861, "c": 4.882}, "sites": [["Ti", "1a", 0, 0, 0], ["V", "1d", 0, 0, 0.5], ["V", "4k", 0.2482, 0.5, 0.2535], ["Ga", "2g", 0, 0.5, 0.7478]], "relaxed_in": "r²SCAN", "starting_structure": "a calculated one from the Open Quantum Materials Database"}, "values": {"mean_charges_e": {"Ti": 0.97, "V": 0.33, "Ga": -1.3}, "charges_of_unlike_sites_e": {"V1": 0.25, "V2": 0.34}, "mean_basin_volumes_Å3": {"Ti": 11.2, "V": 13.3, "Ga": 18.9}}, "ground_state": {"method": "r²SCAN", "program": "our DFT code", "energy_above_hull_meV_per_atom": 44, "magnetic_order": "ferrimagnetic", "kind_of_order_is_decided_in_this_method": false}, "notes_on_the_results": {"notes": ["The remaining notes are on the crystal's structure and ground state.", "The magnetic order is undecided, since most of the net moment is that of V spins, alone or in chains or layers, on which the other spins' couplings largely cancel, and no order was obtained that differs only in that these alternate.", "In its magnetic order, a distortion strains the crystal by up to 0.8% and shifts atoms by up to 0.05 Å, which is averaged out in the structure that is given."]}, "run_times": {"this_property": ["Our DFT code, r²SCAN single point with Bader charges (8 atoms, 768 k-points, spin-polarised): 45 s on 16 vCPUs (AMD EPYC)."]}}